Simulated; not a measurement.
{"pair": "Mo–Ba", "atomic_numbers": [42, 56], "series": ["Short-range repulsion between Mo and another atom", "Short-range repulsion between Ba and another atom"], "about": "The energy of two neutral atoms as they're pushed together, over that of the separate atoms in the same method. It sets how an ion scatters and slows in plasma etching, sputtering and implantation. Each value is that of the lowest electronic state found with the nuclei at rest. A real collision can be too fast to stay in that state, and can eject electrons, and in a solid the neighbours change the last few eV.", "method": "All-electron calculations in PySCF, spin-unrestricted, with scalar relativity (spin-free X2C), Gaussian nuclei, density fitting and no spin–orbit coupling. The basis is Dyall's uncontracted all-electron triple-zeta one, to which we added even-tempered diffuse functions, and d and f functions in its gaps. It has no counterpoise correction. Of the functionals, r²SCAN is the main one, and only ωB97M-V has a term for dispersion.", "search": "At each distance r²SCAN searched the spins and the numbers of filled σ, π, δ and φ orbitals, in the like double-zeta basis, with real orbitals and the symmetry C2v. It moved one electron at a time, tried the neighbouring distances' configurations and orbitals, and tried opposite spins on the two atoms. The other methods ranked up to twelve of its configurations within 2 eV of its lowest, in that basis. Its own lowest few and each of theirs were then run in the triple-zeta basis, where each method gives its lowest. They all start from r²SCAN's orbitals, so they can miss a state that it puts higher or lacks, as where Hartree–Fock would part the two spins further, or slide into another of the same symmetry. No solution's stability was tested, so one may be a saddle point, and too high. For each free atom, up to eight within 2 eV were run in every method. A d-block atom was also run from every high-spin filling of its s and d orbitals, and of their hybrids. Under about 100 eV, Hartree–Fock then made a like search of its own for the pair, and gives the lower of its two results. MP2 and CCSD(T) weren't run on that search's states.", "correlated_methods": "CCSD(T) is unrestricted MP2 in the triple-zeta basis, plus the difference between CCSD(T) and MP2 in the double-zeta one, without its highest empty orbitals. For the pair it's the lowest over the configurations that are lowest in r²SCAN, ωB97M-V or MP2. A run with an amplitude over 0.6 has broken down, and isn't counted, for the pair or for an atom. CCSD(T) also needs the same Hartree–Fock determinant in both bases. So under 100 eV it isn't given where a jump in the difference between their MP2 correlation energies suggests otherwise, as at about 0.2% of points. MP2 and CCSD(T) correlate the outer 34 of the 98 electrons, and are given only at distances where a gap still lies between those and the rest. In MP2 tests of four heavy pairs that freeze shallow shells, that raised the repulsion by up to 4% at 20 to 110 eV, and by up to 16% at a few eV.", "formulas": "ZBL, Kr–C and Molière aren't calculations of this pair. They're the general screened Coulomb formulas that simulators of sputtering and implantation use, with the last two on Firsov's screening length, as in SDTrimSP's manual (Mutzke et al., report IPP 2019-02).", "numerical_checks": "A sample of 89 pairs was searched again, about twice as widely. Atoms with open d shells are the hardest to search, and there is one such atom in 39 of those pairs, and two in 14. Of the sample's 1845 distances, the second search was over 0.05 eV lower at 5 (at worst by 0.08 eV, for Mg–La at 2.2 Å, or 4% of its energy of 2.11 eV), and the first at 4 (at worst by 0.12 eV, for Br–Zr at 2 Å, or 7.1% of its energy of -1.67 eV). At 24 test geometries of 12 pairs, a much finer grid, exact integrals on the same density, and dropping fewer nearly dependent functions each moved r²SCAN's repulsion by at most 0.004 eV, and at most 0.7%.", "lab_check": "This sort of pair hasn't been checked against measurements, which we have only for pairs of noble gases. Pairs of noble gases missed our check against 26 curves of 14 pairs, which were fitted to the scattering of fast beams between 1954 and 1974, and mostly come from one review (Leonas, Sov. Phys. Usp. 15, 266 (1973)). At the middles of those curves, from 0.4 to 78 eV, r²SCAN's closest approach is off by a mean 5.4% (the mark was 5%, the signed mean is +3.7% and the worst 13%), CCSD(T)'s by 5.4% and the ZBL formula's by 9.7%. In its changes between pairs, of a mean 0.61 Å, r²SCAN is off by 21% (the mark was a third), with the right sign in 219 of the 222 over 0.1 Å.", "doubts": ["Some of these results are doubtful; see the notes after them."], "free_atoms_in_r²SCAN": {"Mo": {"spin": 6, "highest_filled_level_eV": -4.82}, "Ba": {"spin": 0, "highest_filled_level_eV": -3.21}}, "energies_eV": [{"distance_Å": 0.35, "r²SCAN": 8792.4, "LDA": 8767.7, "PBE0": 8787.8, "ωB97M-V": 8792.8, "Hartree–Fock": 8812.3, "MP2": 8804.8, "CCSD(T)": 8806.4, "ZBL": 9118.3, "Kr–C": 8455.0, "Molière": 9527.6}, {"distance_Å": 0.4, "r²SCAN": 6058.8, "LDA": 6038.7, "PBE0": 6056.0, "ωB97M-V": 6059.9, "Hartree–Fock": 6078.3, "MP2": 6070.7, "CCSD(T)": 6072.5, "ZBL": 6293.8, "Kr–C": 5798.8, "Molière": 6832.8}, {"distance_Å": 0.45, "r²SCAN": 4366.1, "LDA": 4349.0, "PBE0": 4364.3, "ωB97M-V": 4367.5, "Hartree–Fock": 4385.9, "MP2": 4377.2, "CCSD(T)": 4379.6, "ZBL": 4466.7, "Kr–C": 4083.3, "Molière": 5005.8}, {"distance_Å": 0.5, "r²SCAN": 3239.4, "LDA": 3224.2, "PBE0": 3238.4, "ωB97M-V": 3241.1, "Hartree–Fock": 3260.1, "MP2": 3249.6, "CCSD(T)": 3252.2, "ZBL": 3242.3, "Kr–C": 2938.8, "Molière": 3725.3}, {"distance_Å": 0.6, "r²SCAN": 1847.1, "LDA": 1834.5, "PBE0": 1846.4, "ωB97M-V": 1848.8, "Hartree–Fock": 1867.0, "MP2": 1854.9, "CCSD(T)": 1857.2, "ZBL": 1800.4, "Kr–C": 1603.9, "Molière": 2133.0}, {"distance_Å": 0.7, "r²SCAN": 1069.2, "LDA": 1059.2, "PBE0": 1069.0, "ωB97M-V": 1071.0, "Hartree–Fock": 1086.0, "MP2": 1074.2, "CCSD(T)": 1076.5, "ZBL": 1053.8, "Kr–C": 923.1, "Molière": 1259.5}, {"distance_Å": 0.8, "r²SCAN": 648.6, "LDA": 640.4, "PBE0": 649.1, "ωB97M-V": 650.2, "Hartree–Fock": 665.8, "MP2": 651.2, "CCSD(T)": 654.8, "ZBL": 641.4, "Kr–C": 552.1, "Molière": 759.9}, {"distance_Å": 0.9, "r²SCAN": 412.8, "LDA": 406.4, "PBE0": 413.4, "ωB97M-V": 414.2, "Hartree–Fock": 427.6, "MP2": 415.1, "CCSD(T)": 418.2, "ZBL": 402.7, "Kr–C": 339.6, "Molière": 465.9}, {"distance_Å": 1.0, "r²SCAN": 269.3, "LDA": 263.7, "PBE0": 269.9, "ωB97M-V": 270.5, "Hartree–Fock": 282.6, "MP2": 271.5, "CCSD(T)": 273.9, "ZBL": 259.4, "Kr–C": 213.3, "Molière": 289.2}, {"distance_Å": 1.1, "r²SCAN": 175.7, "LDA": 171.0, "PBE0": 176.3, "ωB97M-V": 176.7, "Hartree–Fock": 187.7, "MP2": 177.1, "CCSD(T)": 179.4, "ZBL": 171.0, "Kr–C": 136.0, "Molière": 181.4}, {"distance_Å": 1.2, "r²SCAN": 116.2, "LDA": 112.2, "PBE0": 116.7, "ωB97M-V": 117.1, "Hartree–Fock": 126.6, "MP2": 117.4, "CCSD(T)": 119.2, "ZBL": 114.9, "Kr–C": 87.82, "Molière": 114.7}, {"distance_Å": 1.3, "r²SCAN": 76.34, "LDA": 72.94, "PBE0": 76.7, "ωB97M-V": 77.31, "Hartree–Fock": 85.49, "MP2": 77.05, "CCSD(T)": 78.78, "ZBL": 78.69, "Kr–C": 57.22, "Molière": 73.03}, {"distance_Å": 1.4, "r²SCAN": 49.67, "LDA": 46.85, "PBE0": 49.96, "ωB97M-V": 50.32, "Hartree–Fock": 57.53, "MP2": 50.2, "CCSD(T)": 51.63, "ZBL": 54.79, "Kr–C": 37.56, "Molière": 46.78}, {"distance_Å": 1.5, "r²SCAN": 31.88, "LDA": 29.24, "PBE0": 32.0, "ωB97M-V": 32.19, "Hartree–Fock": 38.85, "MP2": 31.98, "CCSD(T)": 33.34, "ZBL": 38.73, "Kr–C": 24.81, "Molière": 30.12}, {"distance_Å": 1.6, "r²SCAN": 20.02, "LDA": 17.62, "PBE0": 20.13, "ωB97M-V": 20.28, "Hartree–Fock": 26.51, "MP2": 19.86, "CCSD(T)": 21.19, "ZBL": 27.75, "Kr–C": 16.47, "Molière": 19.48}, {"distance_Å": 1.8, "r²SCAN": 7.168, "LDA": 5.122, "PBE0": 7.286, "ωB97M-V": 7.387, "Hartree–Fock": 12.96, "MP2": 6.814, "CCSD(T)": 7.962, "ZBL": 14.77, "Kr–C": 7.346, "Molière": 8.239}, {"distance_Å": 2.0, "r²SCAN": 2.068, "LDA": 0.256, "PBE0": 2.213, "ωB97M-V": 2.256, "Hartree–Fock": 7.045, "MP2": 1.873, "CCSD(T)": 2.692, "ZBL": 8.176, "Kr–C": 3.32, "Molière": 3.528}, {"distance_Å": 2.2, "r²SCAN": 0.443, "LDA": -1.105, "PBE0": 0.696, "ωB97M-V": 0.706, "Hartree–Fock": 4.217, "MP2": 0.803, "CCSD(T)": 0.993, "ZBL": 4.663, "Kr–C": 1.517, "Molière": 1.526}, {"distance_Å": 2.4, "r²SCAN": -0.17, "LDA": -1.315, "PBE0": 0.082, "ωB97M-V": 0.32, "Hartree–Fock": 2.786, "MP2": 0.836, "CCSD(T)": 0.368, "ZBL": 2.721, "Kr–C": 0.698, "Molière": 0.666}, {"distance_Å": 2.6, "r²SCAN": -0.482, "LDA": -1.375, "PBE0": -0.2, "ωB97M-V": 0.085, "Hartree–Fock": 1.659, "MP2": 0.627, "CCSD(T)": 0.07, "ZBL": 1.615, "Kr–C": 0.324, "Molière": 0.292}], "closest_approach": {"about": "The turning point of a head-on collision with that energy in the centre-of-mass frame, by interpolating each method's energies.", "values": [{"energy_eV": 1, "distance_Å": {"r²SCAN": 2.106, "LDA": 1.947, "PBE0": 2.141, "ωB97M-V": 2.134, "MP2": 2.115, "CCSD(T)": 2.199, "ZBL": 2.788, "Kr–C": 2.307, "Molière": 2.302}, "formulas'_errors_in_%_of_r²SCAN's_distance": {"ZBL": 32.4, "Kr–C": 9.5, "Molière": 9.3}, "of_the_methods_but_Hartree–Fock": {"spread_in_%_of_r²SCAN's_distance": 11.9, "against_ZBL": "all stop the atoms closer together"}}, {"energy_eV": 3, "distance_Å": {"r²SCAN": 1.942, "LDA": 1.862, "PBE0": 1.948, "ωB97M-V": 1.952, "Hartree–Fock": 2.366, "MP2": 1.922, "CCSD(T)": 1.979, "ZBL": 2.363, "Kr–C": 2.026, "Molière": 2.039}, "formulas'_errors_in_%_of_r²SCAN's_distance": {"ZBL": 21.7, "Kr–C": 4.3, "Molière": 5.0}, "of_the_methods_but_Hartree–Fock": {"spread_in_%_of_r²SCAN's_distance": 6.0, "against_ZBL": "all stop the atoms closer together"}}, {"energy_eV": 10, "distance_Å": {"r²SCAN": 1.738, "LDA": 1.699, "PBE0": 1.74, "ωB97M-V": 1.743, "Hartree–Fock": 1.881, "MP2": 1.732, "CCSD(T)": 1.755, "ZBL": 1.931, "Kr–C": 1.723, "Molière": 1.755}, "formulas'_errors_in_%_of_r²SCAN's_distance": {"ZBL": 11.1, "Kr–C": -0.8, "Molière": 1.0}, "of_the_methods_but_Hartree–Fock": {"spread_in_%_of_r²SCAN's_distance": 3.2, "against_ZBL": "all stop the atoms closer together"}}, {"energy_eV": 30, "distance_Å": {"r²SCAN": 1.513, "LDA": 1.495, "PBE0": 1.514, "ωB97M-V": 1.516, "Hartree–Fock": 1.567, "MP2": 1.514, "CCSD(T)": 1.524, "ZBL": 1.576, "Kr–C": 1.454, "Molière": 1.501}, "formulas'_errors_in_%_of_r²SCAN's_distance": {"ZBL": 4.2, "Kr–C": -3.9, "Molière": -0.8}, "of_the_methods_but_Hartree–Fock": {"spread_in_%_of_r²SCAN's_distance": 1.9, "against_ZBL": "all stop the atoms closer together"}}, {"energy_eV": 100, "distance_Å": {"r²SCAN": 1.236, "LDA": 1.227, "PBE0": 1.237, "ωB97M-V": 1.238, "Hartree–Fock": 1.26, "MP2": 1.238, "CCSD(T)": 1.243, "ZBL": 1.236, "Kr–C": 1.17, "Molière": 1.23}, "formulas'_errors_in_%_of_r²SCAN's_distance": {"ZBL": 0.0, "Kr–C": -5.3, "Molière": -0.5}, "of_the_methods_but_Hartree–Fock": {"spread_in_%_of_r²SCAN's_distance": 1.3, "against_ZBL": "they disagree on the sign"}}, {"energy_eV": 300, "distance_Å": {"r²SCAN": 0.975, "LDA": 0.97, "PBE0": 0.975, "ωB97M-V": 0.976, "Hartree–Fock": 0.985, "MP2": 0.976, "CCSD(T)": 0.978, "ZBL": 0.966, "Kr–C": 0.926, "Molière": 0.992}, "formulas'_errors_in_%_of_r²SCAN's_distance": {"ZBL": -0.8, "Kr–C": -5.0, "Molière": 1.8}, "of_the_methods_but_Hartree–Fock": {"spread_in_%_of_r²SCAN's_distance": 0.9, "against_ZBL": "all stop the atoms farther apart"}}, {"energy_eV": 1000, "distance_Å": {"r²SCAN": 0.713, "LDA": 0.711, "PBE0": 0.713, "ωB97M-V": 0.713, "Hartree–Fock": 0.716, "MP2": 0.714, "CCSD(T)": 0.714, "ZBL": 0.71, "Kr–C": 0.685, "Molière": 0.745}, "formulas'_errors_in_%_of_r²SCAN's_distance": {"ZBL": -0.4, "Kr–C": -3.9, "Molière": 4.5}, "of_the_methods_but_Hartree–Fock": {"spread_in_%_of_r²SCAN's_distance": 0.5, "against_ZBL": "all stop the atoms farther apart"}}, {"energy_eV": 3000, "distance_Å": {"r²SCAN": 0.513, "LDA": 0.512, "PBE0": 0.513, "ωB97M-V": 0.513, "Hartree–Fock": 0.514, "MP2": 0.514, "CCSD(T)": 0.514, "ZBL": 0.513, "Kr–C": 0.4968, "Molière": 0.538}, "formulas'_errors_in_%_of_r²SCAN's_distance": {"ZBL": -0.1, "Kr–C": -3.2, "Molière": 4.8}, "of_the_methods_but_Hartree–Fock": {"spread_in_%_of_r²SCAN's_distance": 0.3, "against_ZBL": "they disagree on the sign"}}]}, "momentum_transfer_cross_section": {"about": "The classical scattering integral of 1 − cos θ over the impact area, at that energy in the centre-of-mass frame, by our own quadrature. A calculated curve counts only where it's positive, so the pair's attraction is left out. The nuclear stopping is the energy that the moving atom loses to one at rest, integrated over the impact area, and so is that area times half its loss in a head-on collision. It's for the elements' mean masses, and leaves out electronic stopping.", "values": [{"energy_eV": 100, "area_Å²": {"r²SCAN": 5.48, "LDA": 5.41, "PBE0": 5.48, "ωB97M-V": 5.5, "CCSD(T)": 5.53, "ZBL": 5.54, "Kr–C": 4.91, "Molière": 5.35}, "formulas'_errors_in_%_of_r²SCAN's_area": {"ZBL": 1.2, "Kr–C": -10.5, "Molière": -2.3}, "nuclear_stopping": {"Mo on Ba": {"energy_in_the_laboratory_eV": 170, "eV_Å²": {"r²SCAN": 451.0, "ZBL": 456.0}}, "Ba on Mo": {"energy_in_the_laboratory_eV": 243, "eV_Å²": {"r²SCAN": 645.0, "ZBL": 653.0}}}}, {"energy_eV": 300, "area_Å²": {"r²SCAN": 3.54, "LDA": 3.5, "PBE0": 3.54, "ωB97M-V": 3.54, "CCSD(T)": 3.57, "ZBL": 3.46, "Kr–C": 3.16, "Molière": 3.57}, "formulas'_errors_in_%_of_r²SCAN's_area": {"ZBL": -2.2, "Kr–C": -10.6, "Molière": 1.1}, "nuclear_stopping": {"Mo on Ba": {"energy_in_the_laboratory_eV": 510, "eV_Å²": {"r²SCAN": 873.0, "ZBL": 853.0}}, "Ba on Mo": {"energy_in_the_laboratory_eV": 729, "eV_Å²": {"r²SCAN": 1250.0, "ZBL": 1220.0}}}}, {"energy_eV": 1000, "area_Å²": {"r²SCAN": 1.96, "LDA": 1.94, "PBE0": 1.96, "ωB97M-V": 1.96, "CCSD(T)": 1.97, "ZBL": 1.93, "Kr–C": 1.79, "Molière": 2.1}, "formulas'_errors_in_%_of_r²SCAN's_area": {"ZBL": -1.4, "Kr–C": -8.4, "Molière": 7.5}, "nuclear_stopping": {"Mo on Ba": {"energy_in_the_laboratory_eV": 1699, "eV_Å²": {"r²SCAN": 1610.0, "ZBL": 1590.0}}, "Ba on Mo": {"energy_in_the_laboratory_eV": 2431, "eV_Å²": {"r²SCAN": 2300.0, "ZBL": 2270.0}}}}, {"energy_eV": 3000, "area_Å²": {"r²SCAN": 1.06, "LDA": 1.05, "PBE0": 1.06, "ωB97M-V": 1.06, "CCSD(T)": 1.06, "ZBL": 1.05, "Kr–C": 0.979, "Molière": 1.16}, "formulas'_errors_in_%_of_r²SCAN's_area": {"ZBL": -1.2, "Kr–C": -7.5, "Molière": 9.6}, "nuclear_stopping": {"Mo on Ba": {"energy_in_the_laboratory_eV": 5096, "eV_Å²": {"r²SCAN": 2610.0, "ZBL": 2580.0}}, "Ba on Mo": {"energy_in_the_laboratory_eV": 7294, "eV_Å²": {"r²SCAN": 3740.0, "ZBL": 3690.0}}}}]}, "electronic_states": {"about": "In r²SCAN. The screening is the energy as a share of the bare nuclei's repulsion. The spin is the excess of electrons with one spin over those with the other, or 2S. Where S² is well over S(S + 1), the determinant mixes several spin states, and its spin needn't be the true ground state's. Other methods' spins are given where their lowest configuration's differs. A dipole is positive if the second atom's end is. The next configuration's energy is over the lowest's, and is given only where one that was run lies within 1 eV. It has to differ in its numbers of σ, π, δ or φ electrons, or of doubly filled orbitals.", "values": [{"distance_Å": 0.35, "screening": 0.0909, "electrons": "36 σ, 40 π, 18 δ, 4 φ", "spin": 2, "S²": 2.01, "highest_filled_level_eV": -2.57, "dipole_D": -4.41, "starts_tried": 22}, {"distance_Å": 0.4, "screening": 0.0716, "electrons": "36 σ, 39 π, 19 δ, 4 φ", "spin": 2, "S²": 2.01, "highest_filled_level_eV": -3.28, "dipole_D": -4.07, "next_configuration_eV": 0.1, "starts_tried": 21}, {"distance_Å": 0.45, "screening": 0.058, "electrons": "36 σ, 38 π, 20 δ, 4 φ", "spin": 2, "S²": 2.01, "highest_filled_level_eV": -3.4, "dipole_D": -3.55, "next_configuration_eV": 0.82, "starts_tried": 27}, {"distance_Å": 0.5, "screening": 0.0478, "electrons": "36 σ, 40 π, 19 δ, 3 φ", "spin": 2, "S²": 2.01, "highest_filled_level_eV": -4.78, "dipole_D": -3.43, "spin_in_other_methods": {"PBE0": 0, "ωB97M-V": 0, "Hartree–Fock": 0}, "next_configuration_eV": 0.01, "starts_tried": 22}, {"distance_Å": 0.6, "screening": 0.0327, "electrons": "37 σ, 40 π, 20 δ, 1 φ", "spin": 2, "S²": 2.0, "highest_filled_level_eV": -3.86, "dipole_D": 1.61, "next_configuration_eV": 0.38, "starts_tried": 32}, {"distance_Å": 0.7, "screening": 0.0221, "electrons": "38 σ, 42 π, 18 δ", "spin": 4, "S²": 6.07, "highest_filled_level_eV": -3.52, "dipole_D": -0.71, "next_configuration_eV": 0.81, "starts_tried": 22}, {"distance_Å": 0.8, "screening": 0.0153, "electrons": "38 σ, 44 π, 16 δ", "spin": 0, "S²": 0.0, "highest_filled_level_eV": -4.42, "dipole_D": 3.03, "starts_tried": 12}, {"distance_Å": 0.9, "screening": 0.011, "electrons": "38 σ, 44 π, 16 δ", "spin": 0, "S²": 0.0, "highest_filled_level_eV": -4.06, "dipole_D": 4.2, "starts_tried": 8}, {"distance_Å": 1.0, "screening": 0.00795, "electrons": "38 σ, 44 π, 16 δ", "spin": 0, "S²": 0.0, "highest_filled_level_eV": -4.25, "dipole_D": 3.88, "starts_tried": 7}, {"distance_Å": 1.1, "screening": 0.00571, "electrons": "38 σ, 44 π, 16 δ", "spin": 0, "S²": 0.0, "highest_filled_level_eV": -5.02, "dipole_D": 2.52, "starts_tried": 10}, {"distance_Å": 1.2, "screening": 0.00412, "electrons": "39 σ, 43 π, 16 δ", "spin": 2, "S²": 2.01, "highest_filled_level_eV": -4.56, "dipole_D": 1.14, "spin_in_other_methods": {"ωB97M-V": 0, "Hartree–Fock": 0, "CCSD(T)": 0}, "next_configuration_eV": 0.12, "starts_tried": 17}, {"distance_Å": 1.3, "screening": 0.00293, "electrons": "40 σ, 42 π, 16 δ", "spin": 2, "S²": 2.01, "highest_filled_level_eV": -4.37, "dipole_D": 0.56, "next_configuration_eV": 0.27, "starts_tried": 19}, {"distance_Å": 1.4, "screening": 0.00205, "electrons": "40 σ, 43 π, 15 δ", "spin": 2, "S²": 2.0, "highest_filled_level_eV": -3.96, "dipole_D": 0.52, "next_configuration_eV": 0.26, "starts_tried": 21}, {"distance_Å": 1.5, "screening": 0.00141, "electrons": "40 σ, 44 π, 14 δ", "spin": 0, "S²": 1.01, "highest_filled_level_eV": -4.1, "dipole_D": 0.39, "spin_in_other_methods": {"LDA": 2, "PBE0": 2, "ωB97M-V": 2, "Hartree–Fock": 2, "MP2": 2, "CCSD(T)": 2}, "next_configuration_eV": 0.2, "starts_tried": 17}, {"distance_Å": 1.6, "screening": 0.000946, "electrons": "40 σ, 44 π, 14 δ", "spin": 0, "S²": 1.0, "highest_filled_level_eV": -3.85, "dipole_D": 0.58, "spin_in_other_methods": {"LDA": 2, "PBE0": 2, "ωB97M-V": 2, "Hartree–Fock": 2, "MP2": 2, "CCSD(T)": 2}, "next_configuration_eV": 0.51, "starts_tried": 18}, {"distance_Å": 1.8, "screening": 0.000381, "electrons": "40 σ, 44 π, 14 δ", "spin": 0, "S²": 1.01, "highest_filled_level_eV": -3.49, "dipole_D": 1.35, "spin_in_other_methods": {"LDA": 2, "PBE0": 2, "ωB97M-V": 2, "Hartree–Fock": 2, "MP2": 2, "CCSD(T)": 2}, "next_configuration_eV": 0.69, "starts_tried": 22}, {"distance_Å": 2.0, "screening": 0.000122, "electrons": "40 σ, 44 π, 14 δ", "spin": 0, "S²": 1.01, "highest_filled_level_eV": -3.23, "dipole_D": 2.5, "spin_in_other_methods": {"LDA": 2, "PBE0": 2, "ωB97M-V": 2, "Hartree–Fock": 4, "CCSD(T)": 2}, "next_configuration_eV": 0.64, "starts_tried": 25}, {"distance_Å": 2.2, "screening": 2.88e-05, "electrons": "40 σ, 44 π, 14 δ", "spin": 4, "S²": 6.03, "highest_filled_level_eV": -2.8, "dipole_D": 5.28, "spin_in_other_methods": {"LDA": 2, "PBE0": 2, "ωB97M-V": 2, "MP2": 2, "CCSD(T)": 2}, "next_configuration_eV": 0.12, "starts_tried": 24}, {"distance_Å": 2.4, "screening": -1.2e-05, "electrons": "41 σ, 43 π, 14 δ", "spin": 4, "S²": 6.35, "highest_filled_level_eV": -3.06, "dipole_D": 5.06, "next_configuration_eV": 0.03, "starts_tried": 24}, {"distance_Å": 2.6, "screening": -3.7e-05, "electrons": "41 σ, 43 π, 14 δ", "spin": 4, "S²": 6.6, "highest_filled_level_eV": -3.1, "dipole_D": 3.43, "spin_in_other_methods": {"Hartree–Fock": 6}, "next_configuration_eV": 0.3, "starts_tried": 29}]}, "convergence_with_the_basis": [{"distance_Å": 0.5, "r²SCAN_eV": {"double_zeta": 3276.7, "triple_zeta": 3239.4, "quadruple_zeta": 3219.9}, "triple_over_quadruple_in_%": 0.6}, {"distance_Å": 1.0, "r²SCAN_eV": {"double_zeta": 274.9, "triple_zeta": 269.3, "quadruple_zeta": 267.1}, "triple_over_quadruple_in_%": 0.8}, {"distance_Å": 1.5, "r²SCAN_eV": {"double_zeta": 32.64, "triple_zeta": 31.88, "quadruple_zeta": 31.6}, "triple_over_quadruple_in_%": 0.9}, {"distance_Å": 2.0, "r²SCAN_eV": {"double_zeta": 2.389, "triple_zeta": 2.068, "quadruple_zeta": 1.997}, "triple_over_quadruple_in_%": 3.5}], "against_VASP": {"about": "How close VASP's PAW files can come. These are other runs than those above: r²SCAN without spin and with Fermi smearing of 0.3 eV, for the pair and its atoms, so that both codes treat spin and occupations alike. The values are free energies. VASP had its PBE-made files, a cubic box of 11 Å and the stated cutoff. Its error is against PySCF with all electrons, and includes those of its frozen cores, its overlapping spheres, its cutoff and its box, and that of PySCF's basis. The box's reached 3.5% in tests with Cs, at 3 eV. VASP's error is given as a percentage only where the all-electron repulsion is over 3 eV. A null is a run that didn't converge or finish, as VASP's may not where its spheres overlap far.", "values": [{"distance_Å": 1.0, "all_electrons_eV": 265.7, "VASP_eV": {"Mo and Ba_sv at 400 eV": 180.4, "Mo_pv and Ba_sv at 400 eV": 282.6, "Mo_sv_GW and Ba_sv_GW at 900 eV": 269.1}, "error_in_%": {"Mo and Ba_sv at 400 eV": -32.1, "Mo_pv and Ba_sv at 400 eV": 6.4, "Mo_sv_GW and Ba_sv_GW at 900 eV": 1.3}}, {"distance_Å": 1.1, "all_electrons_eV": 172.1, "VASP_eV": {"Mo and Ba_sv at 400 eV": 133.1, "Mo_pv and Ba_sv at 400 eV": 200.7, "Mo_sv_GW and Ba_sv_GW at 900 eV": 177.5}, "error_in_%": {"Mo and Ba_sv at 400 eV": -22.7, "Mo_pv and Ba_sv at 400 eV": 16.6, "Mo_sv_GW and Ba_sv_GW at 900 eV": 3.2}}, {"distance_Å": 1.2, "all_electrons_eV": 112.3, "VASP_eV": {"Mo and Ba_sv at 400 eV": 98.3, "Mo_pv and Ba_sv at 400 eV": 140.9, "Mo_sv_GW and Ba_sv_GW at 900 eV": 116.7}, "error_in_%": {"Mo and Ba_sv at 400 eV": -12.4, "Mo_pv and Ba_sv at 400 eV": 25.5, "Mo_sv_GW and Ba_sv_GW at 900 eV": 3.9}}, {"distance_Å": 1.3, "all_electrons_eV": 72.54, "VASP_eV": {"Mo and Ba_sv at 400 eV": 72.36, "Mo_pv and Ba_sv at 400 eV": 96.91, "Mo_sv_GW and Ba_sv_GW at 900 eV": 75.09}, "error_in_%": {"Mo and Ba_sv at 400 eV": -0.3, "Mo_pv and Ba_sv at 400 eV": 33.6, "Mo_sv_GW and Ba_sv_GW at 900 eV": 3.5}}, {"distance_Å": 1.4, "all_electrons_eV": 45.8, "VASP_eV": {"Mo and Ba_sv at 400 eV": 51.83, "Mo_pv and Ba_sv at 400 eV": 64.79, "Mo_sv_GW and Ba_sv_GW at 900 eV": 47.12}, "error_in_%": {"Mo and Ba_sv at 400 eV": 13.2, "Mo_pv and Ba_sv at 400 eV": 41.5, "Mo_sv_GW and Ba_sv_GW at 900 eV": 2.9}}, {"distance_Å": 1.5, "all_electrons_eV": 28.15, "VASP_eV": {"Mo and Ba_sv at 400 eV": 35.45, "Mo_pv and Ba_sv at 400 eV": 41.62, "Mo_sv_GW and Ba_sv_GW at 900 eV": 28.77}, "error_in_%": {"Mo and Ba_sv at 400 eV": 25.9, "Mo_pv and Ba_sv at 400 eV": 47.8, "Mo_sv_GW and Ba_sv_GW at 900 eV": 2.2}}, {"distance_Å": 1.6, "all_electrons_eV": 16.46, "VASP_eV": {"Mo and Ba_sv at 400 eV": 22.93, "Mo_pv and Ba_sv at 400 eV": 25.37, "Mo_sv_GW and Ba_sv_GW at 900 eV": 16.74}, "error_in_%": {"Mo and Ba_sv at 400 eV": 39.3, "Mo_pv and Ba_sv at 400 eV": 54.1, "Mo_sv_GW and Ba_sv_GW at 900 eV": 1.7}}, {"distance_Å": 1.8, "all_electrons_eV": 3.722, "VASP_eV": {"Mo and Ba_sv at 400 eV": 7.424, "Mo_pv and Ba_sv at 400 eV": 7.325, "Mo_sv_GW and Ba_sv_GW at 900 eV": 3.799}, "error_in_%": {"Mo and Ba_sv at 400 eV": 99.5, "Mo_pv and Ba_sv at 400 eV": 96.8, "Mo_sv_GW and Ba_sv_GW at 900 eV": 2.1}}, {"distance_Å": 2.0, "all_electrons_eV": -1.379, "VASP_eV": {"Mo and Ba_sv at 400 eV": 0.474, "Mo_pv and Ba_sv at 400 eV": 0.237, "Mo_sv_GW and Ba_sv_GW at 900 eV": -1.332}}, {"distance_Å": 2.2, "all_electrons_eV": -2.989, "VASP_eV": {"Mo and Ba_sv at 400 eV": -2.082, "Mo_pv and Ba_sv at 400 eV": -2.159, "Mo_sv_GW and Ba_sv_GW at 900 eV": -2.957}}, {"distance_Å": 2.4, "all_electrons_eV": -3.213, "VASP_eV": {"Mo and Ba_sv at 400 eV": -2.769, "Mo_pv and Ba_sv at 400 eV": -2.77, "Mo_sv_GW and Ba_sv_GW at 900 eV": -3.188}}]}, "notes_on_the_results": {"doubts": ["At 2, 2.2, 2.4 Å a coupled-cluster amplitude is over 0.25, so one determinant describes the pair poorly, and MP2 and CCSD(T) are less sure there."]}, "run_times": ["a free atom's levels in PySCF, in r²SCAN and then Hartree–Fock, to choose its frozen core, 2 runs (1 atoms): 6 to 10 s each on 16 vCPUs (AMD EPYC).", "all-electron runs of a free atom in PySCF: a search of its configurations in r²SCAN, and then LDA, PBE0, ωB97M-V, Hartree–Fock, MP2 and CCSD(T), 2 runs (1 atoms): 74 to 209 s each on 16 vCPUs (AMD EPYC, Intel Xeon).", "all-electron runs of the pair at each distance in PySCF: a search of its configurations in r²SCAN, and then LDA, PBE0, ωB97M-V, Hartree–Fock, MP2 and CCSD(T) (2 atoms): 10,668 s on 32 vCPUs (AMD EPYC).", "a search of the pair's configurations, in all-electron Hartree–Fock in PySCF (2 atoms): 5,465 s on 16 vCPUs (AMD EPYC).", "all-electron runs of a free atom in PySCF, from each high-spin filling of its s and d orbitals: r²SCAN, LDA, PBE0, ωB97M-V, Hartree–Fock, MP2 and CCSD(T) (1 atoms): 227 s on 16 vCPUs (AMD EPYC).", "a wider search of the pair's configurations, in all-electron r²SCAN in PySCF (2 atoms): 2,357 s on 32 vCPUs (AMD EPYC).", "all-electron r²SCAN single points without spin in PySCF, of the pair and its atoms (2 atoms): 301 s on 16 vCPUs (Intel Xeon)."]}